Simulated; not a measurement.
{"material": "β-Al₁.₂₅In₀.₂₅Ga₀.₅O₃/β-AlGaO₃ on β-Ga₂O₃(001)", "family": "junctions of β-Ga₂O₃'s alloys", "design": {"substrate": "beta-Ga2O3", "face": "001", "first": "beta-Al1.25In0.25Ga0.5O3", "second": "beta-AlGaO3"}, "junction": "β-Al₁.₂₅In₀.₂₅Ga₀.₅O₃/β-AlGaO₃ on β-Ga₂O₃(001)", "structure": "β-gallia", "substrate": "β-Ga₂O₃", "face": "(001)", "method": {"program": "dft", "version": "0.2.0 for most permittivities and relaxations of superlattices", "settings": "PAW at 520 eV. Each layer is relaxed in r²SCAN as a strained bulk crystal. Its band edges are those of a dielectric-dependent hybrid, which is PBE0 with its share of exact exchange set once to the inverse of the layer's electronic permittivity in r²SCAN. r²SCAN adds the shifts from a finer k-mesh and from spin–orbit coupling. The potentials at the atoms of an r²SCAN superlattice line up the two layers, whose middles are held while the interfaces relax, and the barriers are the mean of its two interfaces'."}, "check_against_measurements": {"summary": "The barrier for electrons was compared with 10 measured junctions of β-(Al,Ga)₂O₃ on β-Ga₂O₃ (Bhuiyan et al., 2020, 2021 and 2023; Wakabayashi et al., 2018), each a valence offset from photoemission plus measured gaps, with up to 52% Al, which was rounded to eighths. Its mean error was 0.07 eV in a value and 0.12 eV in a change between two junctions, but nine of the ten come from one laboratory and are uncertain by 0.15 to 0.2 eV, and four are on (100), which isn't offered here since its calculated value depends by up to 0.2 eV on where the alloy's cell is cut. The barrier for holes, on which the type of alignment rests, failed its check, and the face's effect, alloys with In or more Al, other substrates and the gaps are unchecked.", "properties": {"barrier for electrons": {"bar": "met", "least_change_taken_as_resolved": "0.2 eV"}}, "failed": {"barrier for holes": "an error in a change of 0.133 eV, against a bar of 0.06 and 0.125 for predicting no change"}}, "warnings": "An alloy is one small ordered cell, the interfaces are undoped, and the atoms don't vibrate. Whether a layer could be grown, or would relax its strain, separate or take another structure, is untested.", "definitions": "The barrier for electrons is the second layer's conduction edge less the first's, and that for holes is the first's valence edge less the second's. Of the four methods, the last is the result, and the only one that the check against measurements speaks of. The substrate only sets the lattice in the plane. Strain is positive under tension, against a lattice that in an alloy is interpolated linearly between calculated ones.", "barriers_from_the_first_layer_into_the_second_eV": {"r²SCAN": {"electrons": 0.198, "holes": -0.057}, "HSE06": {"electrons": 0.233, "holes": -0.064}, "dielectric-dependent hybrid": {"electrons": 0.226, "holes": -0.105}, "that hybrid with spin–orbit coupling": {"electrons": 0.226, "holes": -0.105}}, "calculated_alignment": "staggered (type II)", "layers": [{"material": "β-Al₁.₂₅In₀.₂₅Ga₀.₅O₃", "is_an_ordered_model_of_an_alloy": true, "strains_along_the_cell_vectors_in_the_plane_percent": [0.8, 1.13], "principal_strains_in_the_plane_percent": [0.8, 1.13], "strain_along_the_growth_percent": -0.26, "mean_bonds_A": {"In–O": 2.134, "Al–O": 1.962, "Al–O in tetrahedra": 1.788, "Ga–O in tetrahedra": 1.844}, "electronic_permittivity_r2scan": 3.31, "share_of_exact_exchange": 0.302, "orbitals_of_the_edges_r2scan": {"valence": {"O 2p": 0.978, "Al 3p": 0.013}, "conduction": {"O 2s": 0.276, "O 2p": 0.113, "In 5s": 0.172, "In 5p": 0.006, "Al 3s": 0.158, "Al 3p": 0.015, "Ga 4s": 0.255}}, "gap_eV": {"r²SCAN": 3.562, "HSE06": 4.656, "dielectric-dependent hybrid": 5.923, "that hybrid with spin–orbit coupling": 5.923}, "structure_before_relaxing_A": {"symbols": ["O", "O", "O", "O", "O", "O", "O", "O", "O", "O", "O", "O", "In", "Al", "Al", "Al", "Al", "Ga", "Al", "Ga"], "cell": [[12.254, 0.0, 0.0], [0.0, 3.039, 0.0], [-1.330361, 0.0, 5.552878]], "positions": [[1.87557, 0.0, 0.610817], [8.00257, 1.5195, 0.610817], [5.736081, 0.0, 1.42709], [11.863081, 1.5195, 1.42709], [9.55269, 0.0, 2.426608], [3.42569, 1.5195, 2.426608], [1.370949, 0.0, 3.12627], [7.497949, 1.5195, 3.12627], [5.187558, 0.0, 4.125788], [-0.939442, 1.5195, 4.125788], [9.048069, 0.0, 4.942061], [2.921069, 1.5195, 4.942061], [7.669907, 0.0, 1.743604], [1.542907, 1.5195, 1.743604], [3.253733, 0.0, 3.809274], [9.380733, 1.5195, 3.809274], [10.878416, 0.0, 1.13834], [4.751416, 1.5195, 1.13834], [0.045223, 0.0, 4.414538], [6.172223, 1.5195, 4.414538]]}, "structure_after_relaxing_A": {"symbols": ["O", "O", "O", "O", "O", "O", "O", "O", "O", "O", "O", "O", "In", "Al", "Al", "Al", "Al", "Ga", "Al", "Ga"], "cell": [[12.254, 0.0, 0.0], [0.0, 3.039, 0.0], [-1.34444, 0.0, 5.570399]], "positions": [[1.771008, -0.0, 0.628531], [8.062041, 1.5195, 0.434222], [5.576227, -0.0, 1.355261], [11.888185, 1.5195, 1.47193], [9.754545, 0.0, 2.533403], [3.273095, 1.5195, 2.394909], [1.315304, 0.0, 3.160436], [7.612996, 1.5195, 3.314046], [5.032021, -0.0, 4.028404], [-0.846893, 1.5195, 4.206352], [9.286461, 0.0, 5.048978], [2.86905, 1.5195, 4.842775], [7.683323, 0.0, 1.777602], [1.46433, 1.5195, 1.759263], [3.148393, -0.0, 3.738991], [9.542358, 1.5195, 3.937216], [10.997021, 0.0, 1.215784], [4.582564, 1.5195, 1.060501], [0.041254, 0.0, 4.460931], [6.042311, 1.5195, 4.334452]]}}, {"material": "β-AlGaO₃", "is_an_ordered_model_of_an_alloy": true, "strains_along_the_cell_vectors_in_the_plane_percent": [1.85, 2.19], "principal_strains_in_the_plane_percent": [1.85, 2.19], "strain_along_the_growth_percent": -1.2, "mean_bonds_A": {"Al–O": 1.953, "Ga–O in tetrahedra": 1.854}, "electronic_permittivity_r2scan": 3.37, "share_of_exact_exchange": 0.297, "orbitals_of_the_edges_r2scan": {"valence": {"O 2p": 0.987, "Ga 3d": 0.01}, "conduction": {"O 2s": 0.306, "O 2p": 0.055, "Al 3s": 0.208, "Ga 4s": 0.427}}, "gap_eV": {"r²SCAN": 3.703, "HSE06": 4.825, "dielectric-dependent hybrid": 6.044, "that hybrid with spin–orbit coupling": 6.044}, "structure_before_relaxing_A": {"symbols": ["O", "O", "O", "O", "O", "O", "O", "O", "O", "O", "O", "O", "Al", "Al", "Al", "Al", "Ga", "Ga", "Ga", "Ga"], "cell": [[12.254, 0.0, 0.0], [0.0, 3.039, 0.0], [-1.359069, 0.0, 5.479847]], "positions": [[1.872412, 0.0, 0.602783], [7.999412, 1.5195, 0.602783], [5.728703, 0.0, 1.408321], [11.855703, 1.5195, 1.408321], [9.540145, 0.0, 2.394693], [3.413145, 1.5195, 2.394693], [1.354786, 0.0, 3.085154], [7.481786, 1.5195, 3.085154], [5.166228, 0.0, 4.071526], [-0.960772, 1.5195, 4.071526], [9.022519, 0.0, 4.877064], [2.895519, 1.5195, 4.877064], [7.660892, 0.0, 1.720672], [1.533892, 1.5195, 1.720672], [3.234039, 0.0, 3.759175], [9.361039, 1.5195, 3.759175], [10.872531, 0.0, 1.123369], [4.745531, 1.5195, 1.123369], [0.0224, 0.0, 4.356478], [6.1494, 1.5195, 4.356478]]}, "structure_after_relaxing_A": {"symbols": ["O", "O", "O", "O", "O", "O", "O", "O", "O", "O", "O", "O", "Al", "Al", "Al", "Al", "Ga", "Ga", "Ga", "Ga"], "cell": [[12.254, 0.0, 0.0], [0.0, 3.039, 0.0], [-1.439284, 0.0, 5.479322]], "positions": [[1.796307, -0.0, 0.633096], [7.923307, 1.5195, 0.633096], [5.776248, -0.0, 1.439448], [11.903248, 1.5195, 1.439448], [9.463234, 0.0, 2.381078], [3.336234, 1.5195, 2.381078], [1.351483, -0.0, 3.098244], [7.478483, 1.5195, 3.098244], [5.038468, -0.0, 4.039874], [-1.088532, 1.5195, 4.039874], [9.01841, 0.0, 4.846226], [2.89141, 1.5195, 4.846226], [7.634538, -0.0, 1.730602], [1.507538, 1.5195, 1.730602], [3.180178, 0.0, 3.74872], [9.307178, 1.5195, 3.74872], [10.885902, -0.0, 1.147825], [4.758902, 1.5195, 1.147825], [-0.071186, 0.0, 4.331497], [6.055814, 1.5195, 4.331497]]}}], "superlattice": {"thicknesses_A": {"β-Al₁.₂₅In₀.₂₅Ga₀.₅O₃": 13.9, "β-AlGaO₃": 13.7}, "atoms_held": [1, 4, 7, 10, 13, 16, 19, 21, 23, 25, 26, 28, 31, 34, 37, 39, 41, 44, 46, 48, 51, 53, 54, 56, 58, 60, 63, 66, 69, 72, 75, 78, 80, 82, 85, 88, 91, 93, 95, 98], "structure_before_relaxing_A": {"symbols": ["O", "O", "O", "O", "O", "O", "O", "O", "O", "O", "O", "O", "O", "O", "O", "O", "O", "O", "O", "O", "O", "O", "O", "O", "O", "O", "O", "O", "O", "O", "In", "In", "In", "Al", "Al", "Al", "Al", "Al", "Al", "Al", "Al", "Al", "Al", "Ga", "Ga", "Ga", "Al", "Al", "Ga", "Ga", "O", "O", "O", "O", "O", "O", "O", "O", "O", "O", "O", "O", "O", "O", "O", "O", "O", "O", "O", "O", "O", "O", "O", "O", "O", "O", "O", "O", "O", "O", "Al", "Al", "Al", "Al", "Al", "Al", "Al", "Al", "Al", "Al", "Ga", "Ga", "Ga", "Ga", "Ga", "Ga", "Ga", "Ga", "Ga", "Ga"], "cell": [[12.254, 0.0, 0.0], [0.0, 3.039, 0.0], [5.29469, 0.0, 27.624302]], "positions": [[1.771008, 0.0, 0.628531], [12.680568, 0.0, 6.19893], [11.336128, 0.0, 11.769329], [8.062041, 1.5195, 0.434222], [6.717601, 1.5195, 6.004621], [5.373161, 1.5195, 11.57502], [5.576227, 0.0, 1.355261], [4.231787, 0.0, 6.92566], [2.887347, 0.0, 12.496059], [11.888185, 1.5195, 1.47193], [10.543745, 1.5195, 7.042329], [9.199305, 1.5195, 12.612728], [9.754545, 0.0, 2.533403], [8.410105, 0.0, 8.103802], [7.065665, 0.0, 13.674201], [3.273095, 1.5195, 2.394909], [1.928655, 1.5195, 7.965308], [12.838215, 1.5195, 13.535707], [1.315304, 0.0, 3.160436], [12.224864, 0.0, 8.730835], [7.612996, 1.5195, 3.314046], [6.268556, 1.5195, 8.884445], [5.032021, 0.0, 4.028404], [3.687581, 0.0, 9.598803], [11.407107, 1.5195, 4.206352], [10.062667, 1.5195, 9.776751], [9.286461, 0.0, 5.048978], [7.942021, 0.0, 10.619377], [2.86905, 1.5195, 4.842775], [13.77861, 1.5195, 10.413174], [7.683323, 0.0, 1.777602], [6.338883, 0.0, 7.348001], [4.994443, 0.0, 12.9184], [1.46433, 1.5195, 1.759263], [12.37389, 1.5195, 7.329662], [11.02945, 1.5195, 12.900061], [3.148393, 0.0, 3.738991], [1.803953, 0.0, 9.30939], [9.542358, 1.5195, 3.937216], [8.197918, 1.5195, 9.507615], [10.997021, 0.0, 1.215784], [9.652581, 0.0, 6.786183], [8.308141, 0.0, 12.356582], [4.582564, 1.5195, 1.060501], [3.238124, 1.5195, 6.6309], [14.147684, 1.5195, 12.201299], [12.295254, 0.0, 4.460931], [10.950814, 0.0, 10.03133], [6.042311, 1.5195, 4.334452], [4.697871, 1.5195, 9.904851], [9.969565, 0.0, 17.298754], [8.530281, 0.0, 22.778077], [3.842565, 1.5195, 17.298754], [14.657281, 1.5195, 22.778077], [13.949506, 0.0, 18.105106], [12.510222, 0.0, 23.584428], [7.822506, 1.5195, 18.105106], [6.383222, 1.5195, 23.584428], [5.382492, 0.0, 19.046737], [16.197208, 0.0, 24.526059], [11.509492, 1.5195, 19.046737], [10.070208, 1.5195, 24.526059], [10.964025, 0.0, 14.284581], [9.524741, 0.0, 19.763902], [8.085457, 0.0, 25.243224], [4.837025, 1.5195, 14.284581], [15.651741, 1.5195, 19.763902], [14.212457, 1.5195, 25.243224], [14.65101, 0.0, 15.22621], [13.211726, 0.0, 20.705533], [11.772442, 0.0, 26.184855], [8.52401, 1.5195, 15.22621], [7.084726, 1.5195, 20.705533], [5.645442, 1.5195, 26.184855], [6.376952, 0.0, 16.032563], [4.937668, 0.0, 21.511884], [15.752384, 0.0, 26.991206], [12.503952, 1.5195, 16.032563], [11.064668, 1.5195, 21.511884], [9.625384, 1.5195, 26.991206], [3.553796, 0.0, 18.396261], [14.368512, 0.0, 23.875582], [9.680796, 1.5195, 18.396261], [8.241512, 1.5195, 23.875582], [12.79272, 0.0, 14.935057], [11.353436, 0.0, 20.414378], [9.914152, 0.0, 25.8937], [6.66572, 1.5195, 14.935057], [5.226436, 1.5195, 20.414378], [16.041152, 1.5195, 25.8937], [6.80516, 0.0, 17.813484], [5.365876, 0.0, 23.292806], [12.93216, 1.5195, 17.813484], [11.492876, 1.5195, 23.292806], [9.541356, 0.0, 15.517834], [8.102072, 0.0, 20.997155], [6.662788, 0.0, 26.476478], [3.414356, 1.5195, 15.517834], [14.229072, 1.5195, 20.997155], [12.789788, 1.5195, 26.476478]]}, "structure_after_relaxing_A": {"symbols": ["O", "O", "O", "O", "O", "O", "O", "O", "O", "O", "O", "O", "O", "O", "O", "O", "O", "O", "O", "O", "O", "O", "O", "O", "O", "O", "O", "O", "O", "O", "In", "In", "In", "Al", "Al", "Al", "Al", "Al", "Al", "Al", "Al", "Al", "Al", "Ga", "Ga", "Ga", "Al", "Al", "Ga", "Ga", "O", "O", "O", "O", "O", "O", "O", "O", "O", "O", "O", "O", "O", "O", "O", "O", "O", "O", "O", "O", "O", "O", "O", "O", "O", "O", "O", "O", "O", "O", "Al", "Al", "Al", "Al", "Al", "Al", "Al", "Al", "Al", "Al", "Ga", "Ga", "Ga", "Ga", "Ga", "Ga", "Ga", "Ga", "Ga", "Ga"], "cell": [[12.254, 0.0, 0.0], [0.0, 3.039, 0.0], [5.29469, 0.0, 27.624302]], "positions": [[1.780646, 0.0, 0.676497], [12.680568, 0.0, 6.19893], [11.357287, 0.0, 11.753289], [8.122226, 1.5195, 0.430231], [6.717601, 1.5195, 6.004621], [5.353051, 1.5195, 11.562147], [5.588117, 0.0, 1.400083], [4.231787, 0.0, 6.92566], [2.850399, -0.0, 12.473537], [11.878643, 1.5195, 1.443033], [10.543745, 1.5195, 7.042329], [9.20484, 1.5195, 12.608182], [9.760236, 0.0, 2.536484], [8.410105, 0.0, 8.103802], [7.006999, -0.0, 13.597567], [3.273286, 1.5195, 2.413349], [1.928655, 1.5195, 7.965308], [12.848555, 1.5195, 13.547751], [1.311793, -0.0, 3.165711], [12.224864, 0.0, 8.730835], [7.613249, 1.5195, 3.309469], [6.268556, 1.5195, 8.884445], [5.02862, -0.0, 4.046501], [3.687581, 0.0, 9.598803], [11.410313, 1.5195, 4.20263], [10.062667, 1.5195, 9.776751], [9.286461, 0.0, 5.048978], [7.942627, 0.0, 10.609307], [2.86905, 1.5195, 4.842775], [13.769724, 1.5195, 10.403104], [7.696362, 0.0, 1.7651], [6.338883, 0.0, 7.348001], [4.927039, -0.0, 12.885504], [1.452527, 1.5195, 1.787031], [12.37389, 1.5195, 7.329662], [11.049051, 1.5195, 12.881132], [3.154003, 0.0, 3.746564], [1.803953, 0.0, 9.30939], [9.541295, 1.5195, 3.933569], [8.197918, 1.5195, 9.507615], [10.975395, -0.0, 1.19236], [9.652581, 0.0, 6.786183], [8.300797, -0.0, 12.340184], [4.5981, 1.5195, 1.098005], [3.238124, 1.5195, 6.6309], [14.121502, 1.5195, 12.190993], [12.295254, 0.0, 4.460931], [10.952279, 0.0, 10.02081], [6.042311, 1.5195, 4.334452], [4.694679, 1.5195, 9.890206], [9.995598, 0.0, 17.318501], [8.530281, 0.0, 22.778077], [3.827336, 1.5195, 17.306316], [14.657281, 1.5195, 22.778077], [13.949506, 0.0, 18.105106], [12.518023, 0.0, 23.600658], [7.822506, 1.5195, 18.105106], [6.379623, 1.5195, 23.567915], [5.382492, 0.0, 19.046737], [16.214562, 0.0, 24.552402], [11.509492, 1.5195, 19.046737], [10.059064, 1.5195, 24.507478], [10.923486, -0.0, 14.256753], [9.524741, 0.0, 19.763902], [8.064685, -0.0, 25.22104], [4.858388, 1.5195, 14.428302], [15.651741, 1.5195, 19.763902], [14.241868, 1.5195, 25.235673], [14.623438, -0.0, 15.180093], [13.211726, 0.0, 20.705533], [11.723102, -0.0, 26.170575], [8.578777, 1.5195, 15.278749], [7.084726, 1.5195, 20.705533], [5.679975, 1.5195, 26.191468], [6.436726, 0.0, 16.043855], [4.937668, 0.0, 21.511884], [15.849412, 0.0, 27.086331], [12.491911, 1.5195, 16.018687], [11.064668, 1.5195, 21.511884], [9.540537, 1.5195, 26.937968], [3.553796, 0.0, 18.396261], [14.401986, 0.0, 23.88091], [9.680796, 1.5195, 18.396261], [8.223427, 1.5195, 23.865332], [12.747174, -0.0, 14.899489], [11.353436, 0.0, 20.414378], [9.873615, -0.0, 25.857396], [6.754114, 1.5195, 14.967949], [5.226436, 1.5195, 20.414378], [16.06772, 1.5195, 25.962317], [6.812214, 0.0, 17.826639], [5.365876, 0.0, 23.292806], [12.923207, 1.5195, 17.807455], [11.492876, 1.5195, 23.292806], [9.570241, 0.0, 15.543651], [8.102072, 0.0, 20.997155], [6.67946, 0.0, 26.502619], [3.357054, 1.5195, 15.54832], [14.229072, 1.5195, 20.997155], [12.760075, 1.5195, 26.370064]]}}, "run_times": ["r²SCAN relaxation of a strained layer in the DFT code (20 atoms): 57 s on 16 vCPUs (Intel Xeon).", "r²SCAN bands and permittivity of a strained layer in the DFT code (20 atoms): 68 s on 16 vCPUs (AMD EPYC).", "r²SCAN, HSE06, dielectric-dependent hybrid and spin–orbit levels of a strained layer in the DFT code (20 atoms): 156 s on 16 vCPUs (AMD EPYC).", "r²SCAN relaxation of a strained layer in the DFT code (20 atoms): 17 s on 16 vCPUs (AMD EPYC).", "r²SCAN bands and permittivity of a strained layer in the DFT code (20 atoms): 202 s on 16 vCPUs (AMD EPYC).", "r²SCAN, HSE06, dielectric-dependent hybrid and spin–orbit levels of a strained layer in the DFT code (20 atoms): 48 s on 16 vCPUs (AMD EPYC).", "r²SCAN relaxation of the superlattice (100 atoms): 71 s on 16 vCPUs (AMD EPYC)."]}